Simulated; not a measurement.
{"formula": "BaMg5As4", "space_group": "P-3m1", "property": "self-trapping of a carrier as a small polaron", "of": {"carrier": "electron"}, "method": {"name": "r²SCAN supercell at one k-point, searched from several distortions in PBEsol, with the carrier's self-interaction avoided by taking its energy from an orbital of the distorted, neutral cell and its forces from a run with a twentieth of it", "program": "VASP 6.6.1, with our DFT code for the permittivities", "known_error": "In 34 cases in oxides and halides, of which only three were free holes, it agreed with measurement on whether a carrier traps itself."}, "notes": ["A starting distortion around a single atom was calculated for Ba and Mg, and for no other element.", "Only a few of the crystal's bonds and sites were distorted, so a trap elsewhere isn't ruled out.", "The remaining notes are on the crystal's structure and ground state.", "The gap in r²SCAN is typically 20 to 30% too narrow, by our tests."], "values": {"trapping_energy_eV": 0.0}, "structure": {"cell": {"a": 4.373, "c": 14.499}, "sites": [["Ba", "1a", 0, 0, 0], ["Mg", "1b", 0, 0, 0.5], ["Mg", "2d", "1/3", "2/3", 0.2051], ["Mg", "2d", "1/3", "2/3", 0.6627], ["As", "2d", "1/3", "2/3", 0.3931], ["As", "2d", "1/3", "2/3", 0.8507]], "relaxed_in": "r²SCAN", "starting_structure": "a calculated one, made by putting other elements into a structure from the Materials Project or the Crystallography Open Database and relaxing it with the learned potential PET-OMat"}, "ground_state": {"method": "r²SCAN", "program": "our DFT code", "energy_above_hull_meV_per_atom": 27, "magnetic_order": "none"}, "notes_on_the_results": {"notes": ["The supercell has 70 atoms, and its images lie 11.6 Å apart. In that cell, at one mean-value k-point, away from Γ, VASP relaxed four starting distortions with PBEsol, in which none bound the electron, and then the likeliest of them with r²SCAN. In r²SCAN, at that k-point, the undistorted cell's lowest empty orbital is 65% on Ba, 17% on Mg and 17% on As, counting only what lies within spheres about the atoms, which would miss much of it if it is s-like.", "No self-trapped electron was found. From the likeliest starting structure it spread too far to count as localised in both functionals, even when the forces that it exerts on the atoms were artificially increased. So the trapping energy is given as 0. A large polaron, wider than the cell, isn't ruled out."]}, "run_times": {"this_property": ["Our DFT code, r²SCAN single point (10 atoms, 54 k-points): 6 s on 4 vCPUs (AMD EPYC).", "Our DFT code, r²SCAN DFPT Γ-point phonons, permittivity and Born charges with their ground state (10 atoms, 72 k-points, 300-point k-mesh for the density and further k-points of its own for the field's response): 47 s on 16 vCPUs (AMD EPYC)."]}}